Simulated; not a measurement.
{"formula": "SrMg2Br6", "space_group": "P-31m", "property": "electric field gradients and quadrupole couplings", "method": {"name": "r²SCAN+rVV10", "program": "dft", "known_error": "In our tests on 74 crystals, 83 quadrupole couplings of various elements lay typically 10% from the measured ones, and within 25% four times in five, though small ones can be far off."}, "notes": ["The gradients are for atoms at rest. Vzz is the tensor's principal value of largest size. A coupling is the size of eQVzz/h, for the isotope's tabulated quadrupole moment Q (Stone, IAEA, INDC(NDS)-0833, 2021).", "The remaining notes are on the crystal's structure and ground state.", "The gap of a halide in r²SCAN+rVV10 is typically 25 to 35% too narrow, by our tests."], "structure": {"cell": {"a": 6.856, "c": 6.55}, "sites": [["Sr", "1a", 0, 0, 0], ["Mg", "2d", "1/3", "2/3", 0.5], ["Br", "6k", 0.3627, 0, 0.2683]], "relaxed_in": "r²SCAN+rVV10", "starting_structure": "a calculated one from the Alexandria database"}, "values": {"sites": {"Sr": {"Vzz_1e21_V_per_m2": -0.92, "asymmetry": 0.0, "isotope": "87Sr", "quadrupole_coupling_size_MHz": 6.81, "highest_NQR_line_MHz": 1.13}, "Mg": {"Vzz_1e21_V_per_m2": 0.02, "asymmetry": 0.0, "isotope": "25Mg", "quadrupole_coupling_size_MHz": 0.098, "highest_NQR_line_MHz": 0.03}, "Br": {"Vzz_1e21_V_per_m2": -13.7, "asymmetry": 0.14, "Vzz_axis": "at 84° to its shortest bond (to Mg)", "isotope": "79Br", "quadrupole_coupling_size_MHz": 102, "highest_NQR_line_MHz": 51.2}}}, "ground_state": {"method": "r²SCAN+rVV10", "program": "dft", "energy_above_hull_meV_per_atom": 33, "magnetic_order": "none"}, "notes_on_the_results": {"notes": ["Among the atoms of Br, Vzz lies along 3 different directions.", "By Löwdin's projections, Br's p orbital along the axis of Vzz holds 1.94 electrons, and the two across it 1.85 each on average. These counts move charge from anions to cations, so they compare only between sites with like neighbours, and to about 0.03 electron. In our tests an imbalance of under 0.2 electron followed the gradient poorly."]}, "run_times": {"this_property": ["r²SCAN+rVV10 single point with electric field gradients (9 atoms, 150 k-points): 19 s on 4 vCPUs (Intel Xeon).", "r²SCAN+rVV10 single point (9 atoms, 150 k-points): 22 s on 4 vCPUs (Intel Xeon).", "Together these used 2.7 vCPU-minutes."]}}